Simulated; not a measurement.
{"formula": "Rb3Rh2O4", "space_group": "Cmcm", "property": "refractive index and optical absorption", "method": {"name": "r²SCAN by independent particles, moved to HSE06's gap, without excitons, local fields, phonons or spin–orbit coupling", "program": "dft", "known_error": "We have no test on magnets, and in our tests on 54 other crystals with direct gaps over 1.2 eV, it missed the refractive index measured below the gap by 3% on average."}, "notes": ["The onsets share the error of HSE06's gap. In our one test on a magnet of a 4d or 5d metal HSE06's gap was about 2 eV wider than the measured one, and in 44 magnetic insulators of 3d metals it missed by 0.7 eV on average.", "The remaining notes are on the crystal's structure and ground state.", "r²SCAN can choose the wrong magnetic order, or give one to a crystal that really has none."], "caution": "Some of these results are doubtful; see the notes after them.", "structure": {"cell": {"a": 6.342, "b": 10.173, "c": 10.48}, "sites": [["Rb", "4c", 0, 0.2734, 0.25], ["Rb", "8f", 0, 0.3586, 0.5817], ["Rh", "4a", 0, 0, 0], ["Rh", "4c", 0, 0.9306, 0.25], ["O", "16h", 0.2045, 0.095, 0.6073]], "relaxed_in": "r²SCAN", "starting_structure": "a guess, made by putting other elements into another crystal's structure, and relaxing or resizing it with learned potentials"}, "values": {"refractive_index_at_long_wavelengths": 2.74, "electronic_permittivity": 8.53, "refractive_index_at_589_nm": 2.08, "refractive_index_at_589_nm_by_polarisation": {"along a": 2.08, "along b": 2.63, "along c": 1.54}, "birefringence_at_long_wavelengths": 2.145, "birefringence_at_589_nm": 1.087, "abbe_number": null, "onset_of_direct_absorption_at_1_per_μm_eV": 1.58, "onset_above_band_gap_eV": 0.04, "onset_of_direct_absorption_at_10_per_μm_eV": 1.58, "direct_absorption_at_589_nm_per_μm": 31, "efficiency_of_an_ideal_solar_cell_0.5_μm_thick_by_direct_absorption_percent": 30.0}, "ground_state": {"method": "r²SCAN", "program": "dft", "energy_above_hull_meV_per_atom": 0, "magnetic_order": "antiferromagnetic"}, "notes_on_the_results": {"notes": ["Every transition is moved up by 1.06 eV, which makes the least direct gap 1.58 eV, as in HSE06. The band gap in HSE06 is 1.55 eV, and without phonons nothing is absorbed between the two.", "The transition across r²SCAN's least direct gap is forbidden or nearly so: its Kane energy 2|p|²/m is under 0.01 eV. No transition at that point up to 3.0 eV higher has a mean Kane energy of 1 eV. But absorption is strong just above that gap, so the transition across the least direct gap doesn't describe the edge.", "The polarisations' onsets lie close together: their spread, from where one reaches 1 per μm to where all do, is 0.03 eV.", "Up to 9 eV, the mean ε₂, smoothed by 0.1 eV, has 7 peaks, of which the lowest in energy and the most prominent are 33 at 1.7 eV, 5.4 at 2.3 eV, 5.6 at 6.7 eV and 4.0 at 8.3 eV.", "Light of 589 nm lies above the direct gap, so the index there is the real part of a complex one, which we haven't tested and which can change fast with the wavelength. The mean index doesn't rise from 656 nm to 486, where it is 1.83 and 1.59, so it has no Abbe number.", "The mean indices, the absorption, its onsets and the efficiency are from n and k averaged over the three principal polarisations, whose permittivities are the eigenvalues of the complex tensor. The electronic permittivity is the mean of those eigenvalues in the static limit, and so needn't be the mean index squared. At 589 nm the three polarisations have indices of 1.54, 2.08 and 2.63, and coefficients 4πk/λ of 82, 1.7 and 7.8 per μm. Where the polarisations differ much, a real film or powder can be far from their mean, depending on its grains' size and orientation. For the first polarisation, ε₁ is negative, and a flat face would reflect 71% of the light, so the coefficient says how fast light dies away inside the crystal, and not how much of a beam is absorbed. Strong transitions at lower photon energies push at least one polarisation's ε₁ near or below zero there. Local fields and those transitions' lifetimes would move and weaken that resonance, so the values at this wavelength are only rough.", "Sunlight (AM1.5G) offers 27.4 mA/cm² above the band gap of 1.55 eV, of which a film 500 nm thick on a mirror, with no reflection at its front, absorbs 26.1. With only the radiative loss of a perfect absorber with that gap, a film's efficiency would be 30.0%. That is as uncertain as the absorption near the edge.", "The shift exceeds the gap that it corrects, so the strength of the absorption near the edge is uncertain. Where that absorption is strong, the index is uncertain too, even at long wavelengths. In a magnet one shift for all transitions is crude, and those within an ion's own shell, which colour many such crystals, are missing. Its magnetic order, with its orbitals, has less symmetry than the given structure, and so adds to any difference between polarisations. Domains, or warmth, would average that part out.", "HSE06 can hold up moments and open a false gap in a compound of a 4d or 5d metal that is really a metal, as many ruthenates and molybdates are.", "The remaining notes are on the crystal's structure and ground state.", "Without a U, the gap in r²SCAN of a compound with moments on an open d shell can be several times too narrow.", "The ground state leaves out spin–orbit coupling, which is strong on Rh, and can change or remove the moments, and with them the order and any gap."]}, "run_times": {"this_property": ["HSE06 single point with band energies (36 atoms, 12 k-points, bands at 9 k-points, spin-polarised): 4.7 min on 32 vCPUs (Intel Xeon).", "r²SCAN single point with independent-particle optics (36 atoms, 64 k-points, 32-point k-mesh for the optics, 342 bands, k·p interpolation between the k-points, spin-polarised): 2.5 min on 16 vCPUs (AMD EPYC).", "r²SCAN single point with independent-particle optics (36 atoms, 64 k-points, 1 k-point for the optics, 89 empty bands, spin-polarised): 2.5 min on 16 vCPUs (AMD EPYC).", "Together these used 3.8 vCPU-hours."]}}